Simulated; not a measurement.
{"formula": "MgIr", "space_group": "Pm-3m", "property": "optical response and colour of a metal", "method": {"name": "r²SCAN", "program": "dft", "known_error": "In our tests on 21 metals, its reflectance near 633 nm missed the measured one by 4 percentage points in the median, but by 19 to 28 in copper, TiN and AuAl₂, and in an earlier test by 38 in VN."}, "notes": ["The spectrum is that of independent particles, without local fields or spin–orbit coupling. The free electrons' damping isn't calculated, but taken as 0.1 eV. The transitions between bands are smeared by 0.1 eV, and their lifetimes, which would smooth peaks and dips, are left out.", "A reflectance is a flat surface's at normal incidence, and the colour is that of its mirror reflection in daylight. They and ε are means over polarisations. The film is free-standing and has that mean ε, and the sunlight is AM1.5G. The sphere is far smaller than the wavelength, and a value for a range is a mean over photon energy.", "The lowest plasmon is taken as the first energy at which ε₁ rises through zero with an ε₂ under 2, or under 5 if that zero is sharp. The strongest peak of energy loss can lie far higher. Over 8 eV ε₁ often grazes zero, so the plasmon can be many eV wide, and another zero could have counted. Its energy hasn't been tested against measurement."], "caution": "The crystal's structure or ground state is in some doubt; see the notes after the results.", "structure": {"cell": {"a": 3.09}, "sites": [["Mg", "1a", 0, 0, 0], ["Ir", "1b", 0.5, 0.5, 0.5]], "relaxed_in": "r²SCAN", "starting_structure": "a calculated one from the Open Quantum Materials Database"}, "values": {"unscreened_plasma_energy_of_free_electrons_eV": 8.5, "lowest_plasmon_eV": 16.51, "interband_onset_eV": null, "reflectance_percent": {"450 nm": 51, "550 nm": 49, "633 nm": 76, "650 nm": 80}, "permittivity_at_633_nm": {"ε1": -8.7, "ε2": 4.6}, "interband_ε2": {"0.5 eV": 11, "0.75 eV": 3.7, "1 eV": 2.1, "1.25 eV": 2.6, "1.5 eV": 6.1, "2 eV": 3.8, "3 eV": 8.3, "5 eV": 4.9}, "plasmonic_quality_−ε1/ε2_at_633_nm": 1.9, "colour_CIELAB": {"L*": 78, "a*": 11, "b*": 3, "C*": 12}, "sunlight_absorbed_by_an_opaque_piece_percent": 24, "daylight_through_a_10_nm_film_percent": 45, "absorption_of_a_small_sphere_in_water_um2_per_um3": {"400 to 700 nm": 28, "700 to 1350 nm": 2.3}, "mean_interband_ε2_from_800_to_2500_nm": 4.1}, "ground_state": {"method": "r²SCAN", "program": "dft", "energy_above_hull_meV_per_atom": 107, "magnetic_order": "none"}, "notes_on_the_results": {"notes": ["The mean ε₁ first rises through zero at 4.97 eV, but with an ε₂ of 4.9 that is too damped to count as a plasmon. With such a loss a zero counts only if its width is under a fifth of its energy, and this one's width is 1.58 eV. The lowest zero that is sharp, or has little loss, is the plasmon at 16.51 eV.", "Up to 8 eV, the mean ε₂ of the transitions between bands has local peaks of 6.3 at 1.6 eV and 9.8 at 2.5 eV. It is already over 1 at 0.3 eV, the lowest energy that is looked at, so no onset is given. A clear window, in which it stays under 1 just above the plasmon, is looked for only where the plasmon lies under 5 eV.", "Between 0.5 and 5 eV, a small sphere of it in water absorbs with its most prominent peak at 4.82 eV, where its cross-section for each volume is 84 μm² per μm³ and ε is −1.2 + 5.1i. The sphere's plasmon needs ε₁ near −3.5 and a small ε₂.", "The remaining notes are on the crystal's structure and ground state.", "The crystal lies 107 meV per atom above another structure of this formula, one from the Materials Project in space group Cmce."]}, "run_times": {"this_property": ["r²SCAN single point with independent-particle optics (2 atoms, 2,048 k-points, 29 bands, k·p interpolation between the k-points): 17 s on 4 vCPUs (Intel Xeon)."]}}